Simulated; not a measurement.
{"formula": "Ca2SiO4", "space_group": "P2_1/c", "property": "relaxed structure and formation energy", "method": {"name": "r²SCAN", "program": "dft", "known_error": "On oxides and halides in our tests, it missed measured formation enthalpies by 0.07 eV per atom and volumes by 1% on average. Its competing phases and elements may have used any of our builds. Put on one zero, their energies agreed within 0.13 meV per atom in nine of ten, but about one magnetic run in fifty ended in another state."}, "notes": ["The hull is built from a list of measured and predicted phases of these elements, in the same method. Most of those were relaxed by a learned potential and then loosely by DFT, which in a few left the potential's cell as it was.", "A label such as Ca1 counts that element's sites, in the structure's order.", "The formation energy is relative to fcc Ca, diamond Si and O₂ molecules.", "A real form can lie above another if it is made at high pressure or temperature. DFT can also misrank two forms, as r²SCAN puts rutile above anatase, and hcp Co above bcc.", "The gap in r²SCAN is typically 20 to 30% too narrow, by our tests."], "structure": {"cell": {"a": 8.336, "b": 9.636, "c": 9.965, "beta": 97.06}, "sites": [["Ca", "4e", 0.1234, 0.0491, 0.2904], ["Ca", "4e", 0.1716, 0.0788, 0.9284], ["Ca", "4e", 0.3206, 0.0745, 0.5965], ["Ca", "4e", 0.3996, 0.7171, 0.5624], ["Si", "4e", 0.0199, 0.7042, 0.9299], ["Si", "4e", 0.4519, 0.0691, 0.1934], ["O", "4e", 0.0659, 0.1217, 0.7042], ["O", "4e", 0.0393, 0.6304, 0.4019], ["O", "4e", 0.1136, 0.1926, 0.4627], ["O", "4e", 0.1912, 0.6275, -0.0174], ["O", "4e", 0.2868, -0.0139, 0.1337], ["O", "4e", 0.4006, 0.0355, 0.8308], ["O", "4e", 0.4508, 0.0905, 0.3572], ["O", "4e", 0.4611, 0.217, 0.1172]], "relaxed_in": "r²SCAN", "before_relaxation": {"source": "a measured one from the Crystallography Open Database", "space_group": "P2_1/c", "cell": {"a": 8.213, "b": 9.793, "c": 9.795, "beta": 94.85}, "sites": [["Ca", "4e", 0.0919, 0.0681, 0.2932], ["Ca", "4e", 0.1742, 0.079, 0.9271], ["Ca", "4e", 0.3379, 0.0819, 0.5879], ["Ca", "4e", 0.376, 0.7111, 0.5816], ["Si", "4e", 0.0221, 0.7041, 0.9326], ["Si", "4e", 0.4618, 0.0757, 0.2026], ["O", "4e", 0.0375, 0.1353, 0.7144], ["O", "4e", 0.0641, 0.635, 0.4077], ["O", "4e", 0.1232, 0.2007, 0.4713], ["O", "4e", 0.1831, 0.6127, 0.0038], ["O", "4e", 0.2903, 0.0091, 0.1502], ["O", "4e", 0.4106, 0.0443, 0.8318], ["O", "4e", 0.4557, 0.0955, 0.3702], ["O", "4e", 0.4982, 0.213, 0.1283]]}}, "values": {"formation_energy_eV_per_atom": -3.311, "energy_above_hull_meV_per_atom": 16, "cohesive_energy_eV_per_atom": 6.2, "band_gap_eV": 5.05, "gap_is_direct": true, "least_direct_gap_eV": 5.05, "density_g_per_cm3": 2.88, "volume_Å3_per_atom": 14.18, "magnetic_order": "none", "dimensions_of_bonding": 3, "is_polar": false, "nearest_neighbours_Å": {"Si–O": 1.62, "Ca–O": 2.21}, "neighbours": {"Ca1": "6 O at 2.21 to 2.76 Å [1 more O at 3.31 Å]", "Ca2": "6 O (5 at 2.29 to 2.34 and 1 at 2.63 Å) [1 more O at 3.17 Å]", "Ca3": "7 O at 2.32 to 2.74 Å", "Ca4": "5 O at 2.25 to 2.56 Å", "Si1 and Si2": "4 O at 1.62 to 1.65 Å [SiO₄ tetrahedron, angles 104 to 113°]", "O1, O3, O4, O5 and O6": "1 Si at 1.63 to 1.64 Å and 3 Ca at 2.21 to 2.57 Å", "O2": "1 Si at 1.63 Å and 3 Ca (1 at 2.30, 1 at 2.34 and 1 at 2.63 Å)", "O7": "1 Si at 1.65 Å and 4 Ca at 2.32 to 2.76 Å", "O8": "1 Si at 1.62 Å and 2 Ca at 2.25 and 2.32 Å"}, "shortest_distances_of_other_pairs_Å": {"Ca–Si": 2.99, "Ca–Ca": 3.29}, "lowest_mixture_of_other_formulas": [{"formula": "Ca8Si5O18", "space_group": "Pbcn", "share_of_atoms": 0.633, "formation_energy_eV_per_atom": -3.312, "structure_is_from": "the Materials Project"}, {"formula": "Ca3SiO5", "space_group": "P-1", "share_of_atoms": 0.367, "formation_energy_eV_per_atom": -3.287, "structure_is_from": "the Materials Project"}], "energy_above_that_mixture_meV_per_atom": -8}, "measured": ["Measured at 298 K: a = 8.213 Å, b = 9.793 Å, c = 9.795 Å and β = 94.85° (Toraya and Yamazaki, Acta Crystallographica B, 2002; COD 2103316). The relaxed volume is 1.2% larger. In the measured cell, the relaxed fractional coordinates put the farthest atom 0.32 Å from its measured place. One Ca atom's nearest neighbours in the measured crystal include O at 2.42 Å, and in the relaxed one those two lie 2.74 Å apart.", "Measured on Ca2SiO4 (β, P21/c): density 3.27 g/cm³ (298 K).", "Measured on Ca2SiO4 (phase not stated): density 2.97 g/cm³ (293 K, approximate).", "Measured on Ca2SiO4 (monoclinic (belite), P21/c): density 3.28 g/cm³.", "Measured on Ca2SiO4 (phase not stated): formation enthalpy -2307.5 kJ/mol, or -3.4165 eV/atom (single crystal, 298 K).", "Measured on Ca2SiO4 (β, P21/c): formation enthalpy -538 kcal/mol (single crystal, 298 K).", "Measured on Ca2SiO4 (β (larnite), P21/c): formation enthalpy -2255 kJ/mol, or -3.339 eV/atom (298.15 K).", "Measured: volume 14.02 Å³/atom (298 K, diffraction)."], "notes_on_the_results": {"notes": ["DFT reaches this structure both by itself and after a learned potential has taken the relaxation's first steps. No distortion of lower symmetry was looked for, except any that an order of spins or orbitals brings, so the crystal may be unstable against one.", "Through its 5 to 7 O, each Ca shares a face with 0 to 1 Ca, edges with 2 to 4 Ca and 1 to 2 Si, and corners with 4 to 6 Ca and 2 to 4 Si. Through its 4 O, each Si shares edges with 3 Ca, and corners with 6 Ca.", "The crystal lies 16 meV per atom above another structure of this formula, a measured one (COD 9014595) in space group Pnma. That structure has a formation energy of −3.327 eV per atom and 13.7 Å³ per atom, and is listed with 28 atoms in its primitive cell. On its own mesh of k-points, that structure's gap is 4.8 eV in r²SCAN.", "The relaxed crystal is itself among the listed phases, one from the Materials Project, and the Materials Project or the COD lists a sample in its space group.", "No moments survive from a start with parallel spins.", "The band gap is direct, at Γ. The valence bands are as high at a point near k = (0, 0.39, 0), to within 0.01 eV. Here k is in the reciprocal axes of the conventional cell."]}, "run_times": {"relaxation_and_ground_state": ["The learned potential PET-MAD, first guess at the structure, which DFT may not use (56 atoms): 22 s on 4 vCPUs (AMD EPYC).", "r²SCAN single point, 3 runs (56 atoms): from 15 s (16 k-points, spin-polarised) to 31 s (54 k-points) on 16 vCPUs, summing to 65 s.", "r²SCAN relaxation, 2 runs (56 atoms): 15 s (12 k-points, 7 steps) and 34 s (16 k-points, 10 steps) on 16 vCPUs (AMD EPYC).", "r²SCAN single point with band energies, 3 runs (56 atoms, 12 k-points): from 13 s (bands at 9 k-points) to 38 s (bands at 60 k-points) on 16 vCPUs (AMD EPYC), summing to 70 s.", "Together these used 51 vCPU-minutes."]}}